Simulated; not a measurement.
{"formula": "K2Ba3Cu2Sb2S10", "space_group": "C2/m", "property": "dielectric response", "method": {"name": "r²SCAN perturbation theory for the field, and r²SCAN+rVV10 finite displacements for the vibrations, at 0 K", "program": "dft", "known_error": "In our tests against measurements, in r²SCAN, electronic permittivities over 5, in transition metals' compounds, were typically 16% too high (12 crystals), and static ones under 20 in those compounds were 13% off (10, mostly measured at room temperature)."}, "notes": ["In our tests on crystals that have gaps under 1.5 eV and no Pb or Bi, the electronic permittivity was up to 40% off.", "Our six compounds of Cu had electronic permittivities 15 to 38% too high.", "The indices and the reflectance, at normal incidence, hold well below the gap and above the vibrations, and the polarisability is by Clausius and Mossotti's relation. A single permittivity is a mean over directions, and the single index and the reflectance follow from the mean electronic permittivity. The principal indices are listed lowest first, and the birefringence is their spread.", "Tensors have x along a and y in the plane of a and b, and a Born tensor is that of the atom at its site's listed position, with a row for each direction of the field. An element's sites are numbered in the structure's order.", "The listed frequencies are harmonic, at Γ and transverse, with each degenerate set given once. Stability away from Γ wasn't calculated.", "The values leave out spin–orbit coupling.", "The remaining notes are on the crystal's structure and ground state.", "r²SCAN+rVV10 puts Cu's and Ag's filled d levels too high, so such a compound's gap is typically 0.6 to 1.1 eV too narrow, and can close."], "structure": {"cell": {"a": 15.725, "b": 7.275, "c": 9.195, "beta": 115.26}, "sites": [["K", "4i", 0.2901, 0, 0.0646], ["Ba", "2a", 0, 0, 0], ["Ba", "4i", 0.1668, 0, 0.5083], ["Cu", "4h", 0, 0.2943, 0.5], ["Sb", "4i", 0.4319, 0, 0.7851], ["S", "4i", 0.381, 0, 0.4943], ["S", "8j", 0.066, 0.148, 0.7383], ["S", "8j", 0.172, 0.2542, 0.214]], "relaxed_in": "r²SCAN+rVV10", "starting_structure": "a calculated one from the Open Quantum Materials Database"}, "values": {"static_permittivity": 13.0, "electronic_permittivity": 5.67, "ionic_permittivity": 7.34, "refractive_index": 2.38, "principal_refractive_indices": [2.22, 2.38, 2.533], "birefringence": 0.313, "reflectance_below_the_gap": 0.167, "electronic_polarisability_Å3_per_formula_unit": 69.1, "static_permittivity_tensor": [[11.4, 0, 0.5], [0, 15.2, 0], [0.5, 0, 12.4]], "electronic_permittivity_tensor": [[5.19, 0, -0.35], [0, 6.42, 0], [-0.35, 0, 5.41]], "born_charges_e": [{"site": "K", "mean": 1.48, "tensor": [[1.53, 0, -0.17], [0, 1.25, 0], [0.03, 0, 1.67]]}, {"site": "Ba1", "mean": 2.91, "tensor": [[1.96, 0, -0.42], [0, 2.94, 0], [-0.38, 0, 3.82]]}, {"site": "Ba2", "mean": 2.62, "tensor": [[3.11, 0, 0.46], [0, 2.63, 0], [0.24, 0, 2.13]]}, {"site": "Cu", "mean": 0.48, "tensor": [[0.72, 0, 0.06], [0, 0.67, 0], [-0.27, 0, 0.04]]}, {"site": "Sb", "mean": 2.15, "tensor": [[1.64, 0, -0.93], [0, 2.84, 0], [-0.53, 0, 1.97]]}, {"site": "S1", "mean": -1.95, "tensor": [[-1.76, 0, 0.56], [0, -1.64, 0], [0.17, 0, -2.44]]}, {"site": "S2", "mean": -1.11, "tensor": [[-1.24, 0.02, 0.19], [-0.11, -1.06, -0.36], [0.24, -0.57, -1.04]]}, {"site": "S3", "mean": -2.01, "tensor": [[-1.88, 0.38, -0.08], [0.63, -2.55, -0.15], [0.04, -0.32, -1.6]]}], "infrared_active_frequencies_cm-1": [56, 59, 66, 67, 73, 73, 79, 82, 94, 103, 104, 108, 122, 137, 146, 149, 164, 170, 202, 210, 228, 252, 295, 315, 320, 349, 407], "permittivity_that_each_adds": [0.3, 0.85, 0.99, 0.04, 0.07, 0.36, 0.68, 0.14, 0.07, 0.39, 0.01, 0.29, 0.48, 0.03, 0.82, 0.6, 0.19, 0.2, 0.03, 0.05, 0.19, 0.09, 0.01, 0.24, 0.14, 0.06, 0.01], "other_optical_frequencies_cm-1": [46, 59, 63, 68, 72, 79, 82, 95, 101, 106, 110, 112, 121, 131, 134, 145, 171, 173, 208, 221, 256, 266, 277, 313, 317, 357, 414], "highest_polar_longitudinal_frequency_cm-1": 409}, "ground_state": {"method": "r²SCAN+rVV10", "program": "dft", "energy_above_hull_meV_per_atom": 4, "magnetic_order": "none"}, "notes_on_the_results": {"notes": ["Of the 7.34 that the ions add to the mean permittivity, 0.99 comes from the vibration at 66 cm⁻¹ (kinetic energy 51% Ba, 35% S and 12% Cu), 0.85 from that at 59 cm⁻¹ (29% K, 29% Ba, 24% Cu and 15% S) and 0.82 from that at 146 cm⁻¹ (67% S and 22% Ba). The lowest vibration that adds 0.1 or more is at 56 cm⁻¹ (78% Ba and 12% S), and adds 0.30. The polar vibrations' mean frequency, weighted by what each adds and taken over inverse squares, is 86 cm⁻¹.", "The lowest optical vibration's kinetic energy is 54% Ba, 24% Cu and 18% S, and the highest one's 100% S.", "The structure's symmetry forbids piezoelectricity."]}, "run_times": {"this_property": ["r²SCAN+rVV10 finite-difference Γ-point phonons with their ground state (19 atoms, 36 k-points): 3.9 min on 16 vCPUs (Intel Xeon).", "r²SCAN DFPT permittivity and Born charges with their ground state (19 atoms, 36 k-points, further k-points of its own for the field's response): 65 s on 16 vCPUs (Intel Xeon).", "Together these used 80 vCPU-minutes."]}}